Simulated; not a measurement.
{"formula": "BaCu2Sb2", "space_group": "I4/mmm", "property": "surface energy and work function", "of": {"face": "(1 0 1)", "termination": "Sb, with Cu at 0.18 Å, Ba at 0.55 Å and Sb at 0.95 Å beneath it as cut"}, "method": {"name": "r²SCAN on a slab", "program": "dft", "known_error": "In our r²SCAN tests, work functions were 0.2 eV too low on average and up to 0.7 (37 faces of 16 crystals), and five elements' mean surface energies within 21% of measurement; compounds' are untested."}, "notes": ["The surface stress is rough: in our test on one face of a metal, it went from 0.8 to 1.9 N/m with the mesh and the thickness.", "The slab is bare and stoichiometric. A learned potential (PET-OMat) chose its cut and starting positions, from which r²SCAN relaxed it, with its middle held. A reconstruction may have been missed, and no other thickness was tried.", "The values leave out spin–orbit coupling."], "caution": "The crystal's structure or ground state is in some doubt; see the notes after the results.", "structure": {"cell": {"a": 4.67, "c": 32.666}, "sites": [["Ba", "2a", 0, 0, 0], ["Ba", "4e", 0, 0, 0.3349], ["Cu", "4e", 0, 0, 0.2074], ["Cu", "8g", 0, 0.5, 0.0843], ["Sb", "4d", 0, 0.5, 0.25], ["Sb", "4e", 0, 0, 0.1259], ["Sb", "4e", 0, 0, 0.4549]], "relaxed_in": "r²SCAN", "starting_structure": "a calculated one from the Materials Cloud three-dimensional crystals database, as copied in the data set Massive Atomic Diversity", "slab": {"atoms": 45, "thickness_A": 13.9, "surface_cell": {"a": 4.67, "b": 16.66, "gamma": 98.1}}}, "values": {"surface_energy_J_per_m2": 0.64, "work_function_eV": 4.1, "tensile_surface_stress_averaged_over_directions_N_per_m": 1.4, "outer_atoms_move_out_from_slab_middle_A": {"Sb": 0.03}}, "ground_state": {"method": "r²SCAN", "program": "dft", "energy_above_hull_meV_per_atom": 9, "magnetic_order": "none"}, "notes_on_the_results": {"notes": ["The cut breaks 13.0 Ba–Sb (3.54 to 3.63 Å), 10.4 Ba–Cu (3.52 to 3.61 Å), 7.8 Cu–Sb (2.66 to 2.72 Å) and 1.3 Sb–Sb (2.95 Å) bonds per nm², besides 5.2 Cu–Cu (3.30 Å) contacts, for the two new faces together.", "Another cut of this face gives 0.63 J/m².", "The remaining notes are on the crystal's structure and ground state.", "The crystal lies 9 meV per atom above another structure of this formula, one built by analogy with a form of BaNi₂As₂, in space group C2/m.", "Another structure of this formula, one from the Materials Project in space group P4/nmm, lies 6 meV per atom below the crystal."]}, "run_times": {"this_property": ["The learned potential PET-OMat, first guess at the structure, which DFT may not use (15 atoms): 11 s on 4 vCPUs (Intel Xeon).", "The learned potential PET-OMat, screening and relaxations of candidate slabs, 3 runs (at most 112 atoms): from 84 s (1 face) to 4.6 min (13 faces) on 16 vCPUs, summing to 7.6 min.", "r²SCAN relaxation in a fixed cell, 4 runs (cell with vacuum): from 87 s (30 atoms, 36 k-points, 5 steps) to 12 min (90 atoms, 12 k-points, 8 steps) on 16 vCPUs (Intel Xeon), summing to 20 min.", "r²SCAN single point, 8 runs: from 64 s (30 atoms, 81 k-points, cell with vacuum) to 6.2 min (90 atoms, 24 k-points, cell with vacuum) on 16 vCPUs (Intel Xeon), summing to 26 min.", "Together these used 14 vCPU-hours.", "These runs were for 4 cuts of its faces together."]}}